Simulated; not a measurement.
{"formula": "Ba2InO3Cl", "space_group": "P4/nmm", "property": "elastic stiffness", "method": {"name": "r²SCAN, from the stresses under strains of about 1% with the atoms relaxed, at 0 K", "program": "dft", "known_error": "In our tests of r²SCAN on semiconductors and insulators without moments, the bulk modulus was typically 6% from the measured one (167 crystals), and the shear modulus 4%, mostly too high (57)."}, "notes": ["The constants are the independent ones, in Voigt's notation, with x along a and y in the plane of a and b.", "The first three moduli are a polycrystal's, as Hill's means of Reuss's and Voigt's bounds, and they give the sound speeds and the Debye temperature. The hydrostatic bulk modulus is a single crystal's, in the limit of zero pressure. The minimum conductivity is Cahill's estimate of what vibrations alone would carry in the same solid fully disordered, at high temperature, and isn't the crystal's.", "An elastically stable crystal can still have unstable vibrations.", "The remaining notes are on the crystal's structure and ground state.", "The gap in r²SCAN is typically 20 to 30% too narrow, by our tests."], "values": {"bulk_modulus_GPa": 71.9, "shear_modulus_GPa": 35.8, "young_modulus_GPa": 92.1, "poisson_ratio": 0.29, "elastically_stable": true, "elastic_constants_GPa": {"C11": 129, "C12": 72.4, "C13": 42.1, "C33": 94.9, "C44": 30.6, "C66": 60.0}, "density_g_per_cm3": 5.8, "hydrostatic_bulk_modulus_GPa": 69.9, "bulk_modulus_bounds_GPa": [69.9, 74.0], "shear_modulus_bounds_GPa": [34.3, 37.3], "universal_anisotropy_index": 0.51, "bulk_over_shear_modulus": 2.01, "young_moduli_along_x_y_z_GPa": [84.2, 84.2, 77.3], "linear_compressibilities_along_x_y_z_per_TPa": [3.39, 3.39, 7.53], "longitudinal_sound_speed_km_per_s": 4.54, "transverse_sound_speed_km_per_s": 2.48, "mean_sound_speed_km_per_s": 2.77, "debye_temperature_K": 307, "minimum_lattice_thermal_conductivity_W_per_m_K": 0.73}, "structure": {"origin_choice": 2, "cell": {"a": 4.238, "c": 15.067}, "sites": [["Ba", "2c", 0.25, 0.25, 0.0946], ["Ba", "2c", 0.25, 0.25, 0.3511], ["In", "2c", 0.25, 0.25, 0.7868], ["O", "2c", 0.25, 0.25, 0.9255], ["O", "4f", 0.75, 0.25, 0.237], ["Cl", "2c", 0.25, 0.25, 0.5751]], "relaxed_in": "r²SCAN", "starting_structure": "a calculated one from the Materials Project"}, "ground_state": {"method": "r²SCAN", "program": "dft", "energy_above_hull_meV_per_atom": 0, "magnetic_order": "none"}, "run_times": {"this_property": ["r²SCAN relaxation in a fixed cell for the elastic constants, 4 runs (14 atoms, 64 k-points): from 12 s to 20 s (both of those: 5 steps) on 16 vCPUs (AMD EPYC), summing to 67 s.", "r²SCAN relaxation in a fixed cell for the elastic constants (14 atoms, 64 k-points, 2 steps): 17 s on 4 vCPUs (AMD EPYC).", "Together these used 19 vCPU-minutes."]}}